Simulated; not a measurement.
{"formula": "SrGeVO5", "space_group": "C2/c", "property": "band gap and magnetic moments under pressure", "method": {"name": "r²SCAN+U (U = 1 eV on V), from cells of slightly less and more volume with the shape and atoms relaxed, at 0 K", "program": "dft", "known_error": "In our tests of r²SCAN on nine mostly stiff crystals without moments, the gap's dE/d ln V was on average 1.0 eV from the measured one and its dE/dP 7 meV per GPa, though a soft crystal's error per GPa can be many times that, and those tests say nothing of a magnet's slopes."}, "notes": ["The remaining notes are on the crystal's structure and ground state.", "r²SCAN+U can choose the wrong magnetic order, or give one to a crystal that really has none.", "A U can give moments to a compound with one d electron that really has none, as it does the metal SrVO₃, and VO₂, whose ions really pair."], "structure": {"cell": {"a": 6.762, "b": 9.075, "c": 7.069, "beta": 112.95}, "sites": [["Sr", "4e", 0, 0.3318, 0.25], ["Ge", "4e", 0, 0.6884, 0.25], ["V", "4a", 0, 0, 0], ["O", "4e", 0, 0.0521, 0.25], ["O", "8f", 0.1007, 0.2028, 0.6024], ["O", "8f", 0.194, 0.4319, 0.9171]], "relaxed_in": "r²SCAN+U (U = 1 eV on V)", "starting_structure": "a calculated one from the Alexandria database"}, "values": {"gap_slope_with_pressure_meV_per_GPa": -14.1, "gap_slope_with_log_volume_eV": 1.81, "least_direct_gap_slope_with_log_volume_eV": 1.79, "log_moment_slope_with_log_volume": 0.38, "hydrostatic_bulk_modulus_GPa": 128}, "ground_state": {"method": "r²SCAN+U", "program": "dft", "energy_above_hull_meV_per_atom": 1, "band_gap_eV": 0.85, "magnetic_order": "antiferromagnetic"}, "notes_on_the_results": {"notes": ["With 2% less and more volume (steps of 0.02 in ln V), and the shape and atoms relaxed, in the same magnetic order, the pressure changes by +2.65 and −2.45 GPa, which is a bulk modulus of 128 GPa. Each 1% of volume changes a by 0.49%, b by 0.26% and c by 0.37%, and the angles too.", "The r²SCAN+U gap changes by −36 meV when squeezed and by +36 meV when stretched, so dE/d ln V is 1.81 eV and dE/dP is −14.1 meV per GPa.", "The least direct gap changes by −36 meV when squeezed and by +36 meV when stretched, so its dE/d ln V is 1.79 eV and its dE/dP is −14.0 meV per GPa.", "The integral of the spin density's size, which is 0.16 μB per atom, changes by −0.74% when squeezed and by +0.80% when stretched, so d ln m/d ln V is 0.38."]}, "run_times": {"this_property": ["r²SCAN+U relaxation in a fixed cell, 7 runs (32 atoms, 100 k-points, spin-polarised): from 62 s (2 steps) to 2.7 min (5 steps) on 16 vCPUs (AMD EPYC), summing to 11 min.", "r²SCAN+U single point with band energies, 3 runs (32 atoms, 100 k-points, bands at 34 k-points, spin-polarised): 33 to 43 s each on 16 vCPUs (AMD EPYC), summing to 1.8 min.", "Together these used 3.3 vCPU-hours."]}}